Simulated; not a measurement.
{"formula": "Ga2HfCl6", "space_group": "P-31m", "property": "electric field gradients and quadrupole couplings", "method": {"name": "r²SCAN+rVV10", "program": "dft", "known_error": "In our tests on 74 crystals, 83 quadrupole couplings of various elements lay typically 10% from the measured ones, and within 25% four times in five, though small ones can be far off."}, "notes": ["The gradients are for atoms at rest. Vzz is the tensor's principal value of largest size. A coupling is the size of eQVzz/h, for the isotope's tabulated quadrupole moment Q (Stone, IAEA, INDC(NDS)-0833, 2021).", "Spin–orbit coupling is left out, which can move the gradients at and beside Hf. In our tests it moved some heavy elements' by next to nothing, and Bi's in Bi₂Se₃ by over half.", "The remaining notes are on the crystal's structure and ground state.", "The gap of a halide in r²SCAN+rVV10 is typically 25 to 35% too narrow, by our tests."], "structure": {"cell": {"a": 7.176, "c": 5.833}, "sites": [["Ga", "2c", "1/3", "2/3", 0], ["Hf", "1a", 0, 0, 0], ["Cl", "6k", 0.2813, 0, 0.2407]], "relaxed_in": "r²SCAN+rVV10", "starting_structure": "a calculated one, made by putting other elements into a structure from the Materials Project or the Crystallography Open Database and relaxing it with the learned potential PET-OMat"}, "values": {"sites": {"Ga": {"Vzz_1e21_V_per_m2": 1.23, "asymmetry": 0.0, "isotope": "69Ga", "quadrupole_coupling_size_MHz": 5.08, "highest_NQR_line_MHz": 2.54}, "Hf": {"Vzz_1e21_V_per_m2": 2.58, "asymmetry": 0.0, "isotope": "177Hf", "quadrupole_coupling_size_MHz": 210, "highest_NQR_line_MHz": 45.0}, "Cl": {"Vzz_1e21_V_per_m2": 4.35, "asymmetry": 0.19, "Vzz_axis": "at 13° to its shortest bond (to Hf)", "isotope": "35Cl", "quadrupole_coupling_size_MHz": 8.59, "highest_NQR_line_MHz": 4.32}}}, "ground_state": {"method": "r²SCAN+rVV10", "program": "dft", "energy_above_hull_meV_per_atom": 78, "magnetic_order": "none"}, "notes_on_the_results": {"notes": ["By Löwdin's projections, Cl's p orbital along the axis of Vzz holds 1.74 electrons, and the two across it 1.81 each on average. These counts move charge from anions to cations, so they compare only between sites with like neighbours, and to about 0.03 electron. In our tests an imbalance of under 0.2 electron followed the gradient poorly.", "The remaining notes are on the crystal's structure and ground state.", "Another structure of this formula, one from Alexandria in space group P2_1/c, lies 40 meV per atom below the crystal."]}, "run_times": {"this_property": ["r²SCAN+rVV10 single point with electric field gradients (9 atoms, 162 k-points): 19 s on 4 vCPUs (Intel Xeon).", "r²SCAN+rVV10 single point (9 atoms, 162 k-points): 23 s on 4 vCPUs (Intel Xeon).", "Together these used 2.8 vCPU-minutes."]}}